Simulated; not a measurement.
{"formula": "Tl2CaUSe4", "space_group": "P2/m", "property": "band gap", "method": {"name": "HSE06, without phonons or spin–orbit coupling", "program": "dft", "known_error": "We have no test on such magnets, and in our tests on four magnetic dioxides of actinides HSE06 missed the measured gap by 0.3 eV on average."}, "notes": ["The least direct gap is taken within one spin.", "Spin–orbit coupling, which is left out, may narrow this gap.", "In our tests on 202 insulators with thallium, it took 0.15 eV off the gap in the median, and up to 1.0.", "HSE06's band edges were sought on its k-mesh, at points where the ground state's bands lie at or near their edges, and where its own levels pointed to a narrower gap. So a place that symmetry doesn't fix is usually taken from those bands, and is only rough.", "HSE06 with spin–orbit coupling isn't set up here for magnets.", "Coordinates of k are in the reciprocal axes of the conventional cell.", "The remaining notes are on the crystal's structure and ground state.", "A partly filled 5f shell has several states in r²SCAN, and a calculation can end in one that is up to 0.1 eV per atom above the lowest, with another gap and another ranking of the magnetic orders.", "The ground state's moments on uranium are the spins alone, without the orbital moments that spin–orbit coupling brings. The real moments on uranium, and their order, may be quite different, or they may vanish.", "r²SCAN puts the filled 5f levels of uranium too high and the empty ones too low, so the real gap may be much wider than r²SCAN's.", "The ground state's two gaps alone don't show whether spin–orbit coupling has inverted the bands.", "r²SCAN+rVV10 can choose the wrong magnetic order, or give one to a crystal that really has none."], "structure": {"cell": {"a": 7.223, "b": 4.245, "c": 8.016, "beta": 107.58}, "sites": [["Tl", "1a", 0, 0, 0], ["Tl", "1e", 0.5, 0.5, 0], ["Ca", "1f", 0, 0.5, 0.5], ["U", "1g", 0.5, 0, 0.5], ["Se", "2m", 0.2505, 0, 0.7067], ["Se", "2n", 0.2728, 0.5, 0.292]], "relaxed_in": "r²SCAN+rVV10", "starting_structure": "a calculated one from the Alexandria database"}, "values": {"band_gap_eV": 1.45, "gap_type": "between opposite spins", "valence_top_at": "zone-boundary point k = (0, 0, 0.5)", "conduction_bottom_at": "zone-boundary point k = (0, 0.5, 0)", "least_direct_gap_eV": 2.08, "least_direct_gap_at": "near k = (0.33, 0, 0.33)", "band_gap_with_spin_orbit_eV": null}, "ground_state": {"method": "r²SCAN+rVV10", "program": "dft", "energy_above_hull_meV_per_atom": 8, "band_gap_eV": 0.41, "band_gap_with_spin_orbit_eV": 0.23, "magnetic_order": "ferromagnetic"}, "notes_on_the_results": {"notes": ["The valence top is in the minority spin, and the conduction bottom in the other."]}, "run_times": {"this_property": ["HSE06 single point with band energies, 2 runs (8 atoms, 45 k-points, bands at 8 k-points, spin-polarised): 4.7 to 9.7 min each on 16 vCPUs (AMD EPYC).", "PBEsol+U single point, 2 runs (8 atoms, 12 k-points, spin-polarised): 13 to 52 s each on 4 vCPUs (Intel Xeon).", "PBEsol+U search for the lowest filling of the orbitals (8 atoms, 12 k-points, spin-polarised, light settings): 2.9 min on 4 vCPUs (Intel Xeon).", "Together these used 4.1 vCPU-hours."]}}